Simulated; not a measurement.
{"material": "Pd(111) on HfGeO₄(001) (scheelite structure)", "family": "metal films on oxides and halides", "design": {"metal": "Pd(111)", "substrate": "HfGeO4(001)"}, "interface": "Pd(111) on HfGeO₄(001) (scheelite structure)", "metal_structure": "fcc", "model": "A clean film on a clean face, at 0 K. It is strained to a common cell with at least six of its atoms to a layer, and never to a smaller one or a multiple of that, even where the two lattices match, so it usually meets the face at many different sites. The work of adhesion is the work to part them, or twice the metal's surface energy if that is less. The contact angle follows from it by the Young–Dupré equation.", "method": "r²SCAN+rVV10 with PAW at 450 eV, in the DFT code. The learned potential PET-MAD searched for the face's reconstruction and the film's placing, and DFT relaxed the lowest that it found, with the ceramic's lower half held and the film's outer layers rigid. There is no dipole correction. Each material's crystal and surface energy, and an insulator's band edges, were calculated once beforehand, and aren't among this design's timed runs.", "check_against_measurements": {"summary": "The work of adhesion was compared with published wetting, mostly read at second hand (Harding 1970, Ogino 1973, Li 1992, Gladkikh 2015, and others). Nearly all is of liquid drops, whose works were divided by 0.78, the median ratio of the liquids' measured tensions to the calculated surface energies. On 46 pairs, changes were 0.73 J/m² off, against 0.84 for predicting none, but changes of substrate alone were no better than predicting none, and Fe, Co and Ni on silica came out about 1 J/m² too low. So the least change is supported only for a change of metal. A single contact angle, fitted to all pairs, does better, at 0.60. Pairs that reacted in the laboratory were left out, though some are allowed here, such as Ti on MgO. The angle was not scored, and the height and the barrier are unchecked. Three pairs that were found later, on Y₂O₃ and BaTiO₃, were missed by 0.4 to 0.6 J/m², and leave those figures nearly as they are. Only 16 of the listed crystals were compared, so the rest are unchecked, as are films of Sb, Bi and compounds.", "properties": {"work of adhesion": {"bar": "missed, with an error in a change of 0.73 J/m² where at most 0.45 was allowed, and 73% of signs right where 80% were needed", "least_change_taken_as_resolved": "0.8 J/m²"}}, "failed": {"a work of adhesion's change between two substrates": "an error in a change of 0.68 J/m², against a bar of 0.45 and 0.60 for predicting no change"}}, "known_limit": "The work to part is the strained film's, while the metal's surface energy is the unstrained one. The contact angle, the cap on the work of adhesion and any interface energy therefore mix the two, and may be biased where the strain changes the film's area by over 5%, as it does in this cell. The size of that bias wasn't calculated.", "work_of_adhesion_J_per_m2": 1.2, "work_to_part_J_per_m2": 1.2, "work_to_part_before_sides_relax_J_per_m2": 1.79, "work_to_part_by_PET_MAD_J_per_m2": 0.81, "given_back_as_sides_relax_J_per_m2": {"film": 0.03, "ceramic": 0.56}, "contact_angle_degrees": 111, "metal_surface_energy_J_per_m2": 1.89, "ceramic_surface_energy_mean_of_both_faces_J_per_m2": 1.44, "first_layer_above_highest_ceramic_atom_angstrom": 1.98, "first_layer_to_nearest_ceramic_atom": {"Pd–O": {"least_angstrom": 2.09, "mean_angstrom": 2.47, "film_atoms": 10, "film_atoms_near_the_least": 6, "near_means_within_angstrom": 0.35}, "Pd–Hf": {"least_angstrom": 3.18, "mean_angstrom": 3.43, "film_atoms": 10, "film_atoms_near_the_least": 8, "near_means_within_angstrom": 0.35}, "Pd–Ge": {"least_angstrom": 2.58, "mean_angstrom": 3.21, "film_atoms": 10, "film_atoms_near_the_least": 2, "near_means_within_angstrom": 0.35}}, "in_the_top_angstrom_of_a_cell_of_the_bare_face": "2 O, 1 Ge and 1 Hf", "area_angstrom2": 70.4, "film_principal_strains": [0.0565, 0.0167], "angle_as_laid_between_film_shortest_in_plane_bond_and_face_shortest_repeat_degrees": 0.0, "k_mesh": [5, 2, 1], "electron_barrier_with_HSE06_edges_eV": 2.47, "ceramic_HSE06_gap_on_its_mesh_eV": 6.27, "barrier_range_over_the_middle_atoms_eV": 0.26, "barrier_definition": "The bulk's HSE06 conduction edge, lined up on the electrostatic potential at the slab's middle atoms, less the slab's r²SCAN+rVV10 Fermi level. The range is the span of those atoms' line-ups. That span is between single sites of a thin, relaxed slab, and isn't the mean's error. In 173 test designs the innermost atoms alone moved the mean by at most about 0.25 eV.", "bulk_HSE06_and_r2SCAN_edges_seconds_on_16_CPUs": 67, "crystals": ["HfGeO₄ is indexed in I41/a, with a = 4.846 Å, c = 10.479 Å, as DFT relaxed it. It started from the Crystallography Open Database's entry 1001684, which PET-MAD relaxed first."], "structure_relaxed_by_PET_MAD": {"cell_angstrom": [[4.846, 0.0, 0.0], [0.0, 14.537, 0.0], [0.0, 0.0, 29.299]], "elements": ["O", "O", "O", "O", "O", "O", "Hf", "Hf", "Hf", "Ge", "Ge", "Ge", "O", "O", "O", "O", "O", "O", "O", "O", "O", "O", "O", "O", "Ge", "Ge", "Ge", "Hf", "Hf", "Hf", "O", "O", "O", "O", "O", "O", "O", "O", "O", "O", "O", "O", "Hf", "Hf", "Hf", "Ge", "Ge", "Ge", "O", "O", "O", "O", "O", "O", "O", "O", "O", "O", "O", "O", "Hf", "Hf", "Hf", "Ge", "Ge", "Ge", "O", "O", "O", "O", "O", "O", "Pd", "Pd", "Pd", "Pd", "Pd", "Pd", "Pd", "Pd", "Pd", "Pd", "Pd", "Pd", "Pd", "Pd", "Pd", "Pd", "Pd", "Pd", "Pd", "Pd", "Pd", "Pd", "Pd", "Pd", "Pd", "Pd", "Pd", "Pd", "Pd", "Pd", "Pd", "Pd", "Pd", "Pd", "Pd", "Pd", "Pd", "Pd", "Pd", "Pd"], "positions_angstrom": [[1.046, 1.183, 5.5], [1.046, 6.029, 5.5], [1.046, 10.874, 5.5], [3.799, 3.662, 5.5], [3.799, 8.507, 5.5], [3.799, 13.353, 5.5], [2.423, 4.845, 6.467], [2.423, 9.691, 6.467], [2.423, 14.537, 6.467], [0.0, 2.422, 6.219], [0.0, 7.268, 6.219], [0.0, 12.114, 6.219], [1.24, 3.304, 7.172], [1.24, 8.15, 7.172], [1.24, 12.995, 7.172], [3.606, 1.541, 7.172], [3.606, 6.387, 7.172], [3.606, 11.232, 7.172], [3.52, 4.006, 8.188], [3.52, 8.852, 8.188], [3.52, 13.697, 8.188], [1.326, 0.839, 8.188], [1.326, 5.685, 8.188], [1.326, 10.53, 8.188], [4.846, 14.537, 9.004], [4.846, 4.846, 9.004], [4.846, 9.691, 9.004], [2.423, 2.423, 9.004], [2.423, 7.268, 9.004], [2.423, 12.114, 9.004], [4.01, 1.3, 9.866], [4.01, 6.145, 9.866], [4.01, 10.991, 9.866], [0.836, 3.546, 9.866], [0.836, 8.392, 9.866], [0.836, 13.237, 9.866], [1.596, 1.329, 10.855], [1.57, 6.15, 10.789], [1.593, 11.006, 10.803], [3.251, 3.517, 10.851], [3.254, 8.373, 10.804], [3.277, 13.23, 10.786], [4.842, 2.423, 11.659], [4.834, 7.251, 11.613], [4.858, 12.127, 11.611], [2.485, 14.557, 11.637], [2.362, 4.823, 11.639], [2.424, 9.69, 11.629], [3.83, 0.82, 12.474], [3.655, 5.697, 12.482], [3.744, 10.537, 12.473], [1.024, 4.019, 12.476], [1.111, 8.837, 12.475], [1.196, 13.679, 12.479], [1.248, 1.611, 13.698], [1.086, 6.424, 13.439], [1.198, 11.211, 13.468], [3.615, 3.219, 13.683], [3.66, 8.162, 13.474], [3.763, 12.954, 13.434], [4.968, 14.536, 14.16], [4.731, 4.836, 14.164], [4.85, 9.688, 14.175], [2.432, 2.417, 14.857], [2.363, 7.281, 14.308], [2.487, 12.097, 14.306], [1.382, 3.959, 15.143], [1.397, 8.503, 15.166], [1.465, 13.286, 15.127], [3.472, 0.868, 15.15], [3.374, 6.083, 15.128], [3.47, 10.886, 15.158], [5.976, 7.481, 17.222], [3.554, 6.02, 17.233], [5.994, 10.396, 17.246], [3.589, 8.932, 17.263], [6.039, 13.312, 17.229], [3.601, 11.824, 17.232], [6.044, 16.216, 17.13], [3.625, 14.811, 17.175], [5.983, 19.076, 17.159], [3.583, 17.665, 17.123], [2.849, 7.457, 19.416], [5.287, 5.991, 19.335], [2.845, 10.396, 19.43], [5.263, 8.93, 19.424], [2.896, 13.324, 19.36], [5.291, 11.87, 19.4], [2.837, 16.215, 19.397], [5.282, 14.762, 19.374], [2.845, 19.091, 19.388], [5.251, 17.644, 19.381], [4.516, 7.478, 21.553], [2.093, 6.025, 21.553], [4.516, 10.386, 21.553], [2.093, 8.932, 21.553], [4.516, 13.293, 21.553], [2.093, 11.84, 21.553], [4.516, 16.201, 21.553], [2.093, 14.747, 21.553], [4.516, 19.108, 21.553], [2.093, 17.654, 21.553], [6.131, 7.478, 23.8], [3.708, 6.025, 23.8], [6.131, 10.386, 23.8], [3.708, 8.932, 23.8], [6.131, 13.293, 23.8], [3.708, 11.84, 23.8], [6.131, 16.201, 23.8], [3.708, 14.747, 23.8], [6.131, 19.108, 23.8], [3.708, 17.654, 23.8]]}, "structure_relaxed_by_DFT": {"cell_angstrom": [[4.846, 0.0, 0.0], [0.0, 14.537, 0.0], [0.0, 0.0, 29.299]], "elements": ["O", "O", "O", "O", "O", "O", "Hf", "Hf", "Hf", "Ge", "Ge", "Ge", "O", "O", "O", "O", "O", "O", "O", "O", "O", "O", "O", "O", "Ge", "Ge", "Ge", "Hf", "Hf", "Hf", "O", "O", "O", "O", "O", "O", "O", "O", "O", "O", "O", "O", "Hf", "Hf", "Hf", "Ge", "Ge", "Ge", "O", "O", "O", "O", "O", "O", "O", "O", "O", "O", "O", "O", "Hf", "Hf", "Hf", "Ge", "Ge", "Ge", "O", "O", "O", "O", "O", "O", "Pd", "Pd", "Pd", "Pd", "Pd", "Pd", "Pd", "Pd", "Pd", "Pd", "Pd", "Pd", "Pd", "Pd", "Pd", "Pd", "Pd", "Pd", "Pd", "Pd", "Pd", "Pd", "Pd", "Pd", "Pd", "Pd", "Pd", "Pd", "Pd", "Pd", "Pd", "Pd", "Pd", "Pd", "Pd", "Pd", "Pd", "Pd", "Pd", "Pd"], "positions_angstrom": [[1.046, 1.183, 5.5], [1.046, 6.029, 5.5], [1.046, 10.874, 5.5], [3.799, 3.662, 5.5], [3.799, 8.507, 5.5], [3.799, 13.353, 5.5], [2.423, 4.845, 6.467], [2.423, 9.691, 6.467], [2.423, 14.537, 6.467], [0.0, 2.422, 6.219], [0.0, 7.268, 6.219], [0.0, 12.114, 6.219], [1.24, 3.304, 7.172], [1.24, 8.15, 7.172], [1.24, 12.995, 7.172], [3.606, 1.541, 7.172], [3.606, 6.387, 7.172], [3.606, 11.232, 7.172], [3.52, 4.006, 8.188], [3.52, 8.852, 8.188], [3.52, 13.697, 8.188], [1.326, 0.839, 8.188], [1.326, 5.685, 8.188], [1.326, 10.53, 8.188], [4.846, 14.537, 9.004], [4.846, 4.846, 9.004], [4.846, 9.691, 9.004], [2.423, 2.423, 9.004], [2.423, 7.268, 9.004], [2.423, 12.114, 9.004], [4.01, 1.3, 9.866], [4.01, 6.145, 9.866], [4.01, 10.991, 9.866], [0.836, 3.546, 9.866], [0.836, 8.392, 9.866], [0.836, 13.237, 9.866], [1.595, 1.324, 10.837], [1.566, 6.155, 10.768], [1.591, 10.996, 10.787], [3.249, 3.521, 10.836], [3.254, 8.383, 10.789], [3.278, 13.227, 10.765], [4.844, 2.422, 11.7], [4.83, 7.258, 11.629], [4.859, 12.122, 11.626], [2.49, 14.557, 11.63], [2.354, 4.823, 11.63], [2.422, 9.69, 11.644], [3.841, 0.8, 12.449], [3.629, 5.713, 12.469], [3.733, 10.544, 12.475], [1.005, 4.043, 12.45], [1.115, 8.832, 12.48], [1.217, 13.666, 12.469], [1.229, 1.625, 13.636], [1.058, 6.422, 13.409], [1.178, 11.199, 13.434], [3.617, 3.212, 13.631], [3.667, 8.178, 13.443], [3.784, 12.958, 13.401], [4.988, 14.546, 14.174], [4.7, 4.831, 14.175], [4.846, 9.691, 14.234], [2.424, 2.418, 14.859], [2.357, 7.283, 14.244], [2.483, 12.1, 14.235], [1.4, 3.994, 15.054], [1.418, 8.485, 15.137], [1.48, 13.272, 15.08], [3.435, 0.83, 15.054], [3.352, 6.097, 15.08], [3.426, 10.895, 15.116], [5.979, 7.463, 17.148], [3.583, 6.0, 17.155], [5.977, 10.402, 17.149], [3.617, 8.921, 17.159], [6.033, 13.309, 17.154], [3.606, 11.816, 17.158], [6.055, 16.196, 17.041], [3.637, 14.794, 17.068], [6.002, 19.067, 17.066], [3.601, 17.65, 17.041], [2.857, 7.462, 19.329], [5.284, 5.994, 19.255], [2.85, 10.39, 19.333], [5.279, 8.934, 19.334], [2.894, 13.33, 19.279], [5.286, 11.88, 19.324], [2.833, 16.219, 19.302], [5.274, 14.765, 19.28], [2.833, 19.101, 19.306], [5.238, 17.652, 19.286], [4.521, 7.484, 21.449], [2.098, 6.03, 21.449], [4.521, 10.391, 21.449], [2.098, 8.938, 21.449], [4.521, 13.299, 21.449], [2.098, 11.845, 21.449], [4.521, 16.206, 21.449], [2.098, 14.752, 21.449], [4.521, 19.114, 21.449], [2.098, 17.66, 21.449], [6.136, 7.484, 23.696], [3.713, 6.03, 23.696], [6.136, 10.391, 23.696], [3.713, 8.938, 23.696], [6.136, 13.299, 23.696], [3.713, 11.845, 23.696], [6.136, 16.206, 23.696], [3.713, 14.752, 23.696], [6.136, 19.114, 23.696], [3.713, 17.66, 23.696]]}, "run_times": ["search of a film's placings with PET-MAD (112 atoms): 135 s on 16 vCPUs (AMD EPYC).", "r²SCAN+rVV10 relaxation of a slab, 5 runs (40 to 112 atoms): 46 to 575 s each on 16 vCPUs (AMD EPYC).", "r²SCAN+rVV10 levels of a slab (112 atoms): 105 s on 16 vCPUs (AMD EPYC)."]}